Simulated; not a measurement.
{"formula": "Y2CoGa8", "space_group": "P4/mmm", "property": "Raman spectrum", "method": {"name": "harmonic modes at Γ, from force constants by perturbation theory in r²SCAN", "program": "The DFT code, with our own scripts for the modes and their symmetries", "known_error": "In our tests on 8 metals, half of 23 measured Raman lines were met within 2.1%, but three were 13 to 15% off."}, "notes": ["The lines' areas aren't calculated.", "The k-points can move a metal's low modes far: in our tests a denser mesh raised one by half in one metal, and made a large imaginary one real in another.", "The remaining notes are on the crystal's structure and ground state.", "r²SCAN puts the magnetic metals Cr, Fe and Co too low in energy beside many of their compounds, so one that has been made can seem unstable, most of all where that element is among its competing phases."], "caution": "Some of these results are doubtful; see the notes after them.", "values": {"lines_allowed_by_symmetry": 8, "strongest_line_cm-1": null, "strongest_line_percent_of_area": null, "strongest_line_efficiency_1e-9_per_cm_per_sr": null, "total_efficiency_1e-9_per_cm_per_sr": null, "lines": [{"frequency_cm-1": 72, "symmetry": "Eg", "kinetic_energy_and_motion": "Ga 86%"}, {"frequency_cm-1": 91, "symmetry": "A1g", "kinetic_energy_and_motion": "Ga 100%"}, {"frequency_cm-1": 102, "symmetry": "Eg", "kinetic_energy_and_motion": "Ga 74%, Y 26%"}, {"frequency_cm-1": 159, "symmetry": "A1g", "kinetic_energy_and_motion": "Y 87%"}, {"frequency_cm-1": 170, "symmetry": "Eg", "kinetic_energy_and_motion": "Ga 94%"}, {"frequency_cm-1": 216, "symmetry": "B1g", "kinetic_energy_and_motion": "Ga 100%"}, {"frequency_cm-1": 220, "symmetry": "Eg", "kinetic_energy_and_motion": "Y 55%, Ga 45%"}, {"frequency_cm-1": 243, "symmetry": "A1g", "kinetic_energy_and_motion": "Ga 87%"}], "optical_modes_by_where_symmetry_allows_them": {"Raman": "3A1g + B1g + 4Eg", "infrared": "4A2u + 6Eu", "neither Raman nor infrared": "2B2u"}}, "structure": {"cell": {"a": 4.206, "c": 11.024}, "sites": [["Y", "2g", 0, 0, 0.3055], ["Co", "1a", 0, 0, 0], ["Ga", "2e", 0, 0.5, 0.5], ["Ga", "2h", 0.5, 0.5, 0.3017], ["Ga", "4i", 0, 0.5, 0.1151]], "relaxed_in": "r²SCAN", "starting_structure": "a calculated one from the Materials Project"}, "ground_state": {"method": "r²SCAN", "program": "dft", "energy_above_hull_meV_per_atom": 21, "magnetic_order": "none"}, "notes_on_the_results": {"notes": ["In r²SCAN the crystal has no gap, so any laser would be in resonance.", "A separate calculation of its harmonic spectrum, by frozen waves, found no imaginary mode at its own wavevectors."]}, "run_times": {"this_property": ["r²SCAN DFPT Γ-point phonons with their ground state (11 atoms, 432 k-points): 12 min on 16 vCPUs (AMD EPYC)."]}}